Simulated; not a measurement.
{"material": "Zr2Si", "structure_type": "CuAl2 type", "space_group": "I4/mcm (140)", "method": "Plane-wave PAW DFT, on a perfect, fully ordered crystal. r²SCAN, PBEsol and RPBE each relaxed it at 0 K within its space group, and searched its primitive cell for a lower electronic or magnetic state. Each keeps its own lattice. The main method is r²SCAN, whose lattice and moments any further method takes, with no such search. Spin–orbit coupling is left out unless it's named. Each film or square line is a flawless single crystal at 295 K, with the bulk's bands, and with walls that are assumed to scatter every electron diffusely. Grain boundaries, liners, surface states and confinement are left out, so the narrowest widths only show that model's limit. It's solved in the relaxation-time approximation, in which each state takes the transport time of the nearest patch of the Fermi surface in the bulk's full Boltzmann solution for scattering by phonons. A mean is over 192 evenly spread orientations, as for long grains in series.", "lab_check": "This model passed its lab check on elemental metals' films. With diffuse faces the main method differed from 16 measured rises in resistivity of thin single-crystal films, of 6 elemental metals and nearly all from one laboratory, by 39% on average (12 too low), where our limit for passing is 50%, and gave about half of the one magnet's. It differed from 12 less certain values by a factor of 1.5 on average. An earlier study of this model missed a stricter limit on more films. Lines are unchecked. No compound has a firm check.", "conventional_cell_by_method": {"r²SCAN": {"a_A": 6.6291, "c_A": 5.2977}, "PBEsol": {"a_A": 6.5533, "c_A": 5.2675}, "RPBE": {"a_A": 6.6689, "c_A": 5.3421}}, "primitive_cell_in_r²SCAN": {"vectors_A": [[-3.3145, 3.3145, 2.6488], [3.3145, -3.3145, 2.6488], [3.3145, 3.3145, -2.6488]], "fractional_sites": [["Zr", 0.6576, 0.1576, 0.8152], ["Zr", 0.1576, 0.3424, 0.5], ["Zr", 0.8424, 0.6576, 0.5], ["Zr", 0.3424, 0.8424, 0.1848], ["Si", 0.25, 0.25, 0.0], ["Si", 0.75, 0.75, 0.0]]}, "largest_difference_from_a_fuller_solution_on_the_Cartesian_axes_at_5_to_20_nm_percent": {"r²SCAN": 1.8, "PBEsol": 0.7, "RPBE": 1.5, "r²SCAN with spin–orbit coupling": 1.7}, "widths_nm": [2, 3, 4, 5, 7, 10, 15, 20, 30, 50], "mean_resistivity_uohm_cm": {"r²SCAN": {"bulk": 24.9, "film": [77.8, 62.0, 53.5, 48.2, 41.8, 36.8, 32.7, 30.6, 28.6, 27.0], "line": [143.0, 104.0, 84.5, 72.7, 58.9, 48.5, 40.3, 36.2, 32.2, 29.1]}, "PBEsol": {"bulk": 23.1, "film": [69.9, 55.9, 48.3, 43.6, 38.0, 33.5, 29.9, 28.1, 26.3, 24.9], "line": [127.0, 92.7, 75.5, 65.1, 53.0, 43.8, 36.6, 33.0, 29.5, 26.8]}, "RPBE": {"bulk": 26.8, "film": [78.1, 62.6, 54.4, 49.2, 43.0, 38.1, 34.2, 32.2, 30.3, 28.8], "line": [139.0, 103.0, 83.8, 72.4, 59.2, 49.2, 41.4, 37.5, 33.7, 30.8]}, "r²SCAN with spin–orbit coupling": {"bulk": 25.0, "film": [77.9, 62.1, 53.6, 48.3, 41.9, 36.9, 32.8, 30.7, 28.7, 27.1], "line": [143.0, 104.0, 84.7, 72.8, 59.0, 48.6, 40.4, 36.3, 32.3, 29.2]}}, "least_and_most_of_the_orientations_tried_in_r²SCAN_uohm_cm": {"film": {"5 nm": [17.5, 62.9], "10 nm": [14.7, 47.3], "20 nm": [13.2, 39.1]}, "line": {"5 nm": [23.6, 91.5], "10 nm": [17.7, 61.2], "20 nm": [14.6, 45.8]}}, "by_top_face_in_r²SCAN_uohm_cm": {"(001), with the current along [100]": {"film": {"5 nm": 58.7, "10 nm": 45.9, "20 nm": 38.6}, "line": {"5 nm": 91.1, "10 nm": 60.7, "20 nm": 45.4}}, "(001), with the current at right angles to [100]": {"film": {"5 nm": 58.7, "10 nm": 45.9, "20 nm": 38.6}, "line": {"5 nm": 91.1, "10 nm": 60.7, "20 nm": 45.4}}, "(100), with the current along [001]": {"film": {"5 nm": 18.2, "10 nm": 14.9, "20 nm": 13.3}, "line": {"5 nm": 23.8, "10 nm": 17.9, "20 nm": 14.7}}, "(100), with the current at right angles to [001]": {"film": {"5 nm": 55.8, "10 nm": 44.2, "20 nm": 37.8}, "line": {"5 nm": 91.1, "10 nm": 60.7, "20 nm": 45.4}}, "(110), with the current along [001]": {"film": {"5 nm": 17.5, "10 nm": 14.7, "20 nm": 13.2}, "line": {"5 nm": 23.6, "10 nm": 17.7, "20 nm": 14.6}}, "(110), with the current at right angles to [001]": {"film": {"5 nm": 55.6, "10 nm": 44.0, "20 nm": 37.7}, "line": {"5 nm": 87.3, "10 nm": 59.4, "20 nm": 45.0}}, "(101), with the current along [11-1]": {"film": {"5 nm": 56.1, "10 nm": 41.7, "20 nm": 33.9}, "line": {"5 nm": 81.4, "10 nm": 53.6, "20 nm": 39.6}}, "(101), with the current at right angles to [11-1]": {"film": {"5 nm": 59.1, "10 nm": 44.0, "20 nm": 36.0}, "line": {"5 nm": 86.4, "10 nm": 56.9, "20 nm": 42.1}}, "(111), with the current along [10-1]": {"film": {"5 nm": 47.7, "10 nm": 36.3, "20 nm": 29.9}, "line": {"5 nm": 68.9, "10 nm": 46.7, "20 nm": 35.0}}, "(111), with the current at right angles to [10-1]": {"film": {"5 nm": 54.3, "10 nm": 41.7, "20 nm": 34.7}, "line": {"5 nm": 84.7, "10 nm": 55.9, "20 nm": 41.4}}}, "mean_resistivity_of_a_10_nm_line": {"range_across_methods_as_percent_of_their_mean": 11.0, "over_copper's_in_the_same_functional": {"r²SCAN": 5.97, "PBEsol": 5.46, "RPBE": 5.67, "r²SCAN with spin–orbit coupling": 5.98}}, "mean_resistivity_of_a_5_nm_line": {"range_across_methods_as_percent_of_their_mean": 11.0, "over_copper's_in_the_same_functional": {"r²SCAN": 5.01, "PBEsol": 4.54, "RPBE": 4.69, "r²SCAN with spin–orbit coupling": 5.02}}, "run_times": ["r²SCAN relaxation of the crystal, with a search for lower electronic states, in the DFT code (6 atoms): 308 s on 32 vCPUs (AMD EPYC).", "PBEsol relaxation of the crystal, with a search for lower electronic states, in the DFT code (6 atoms): 137 s on 32 vCPUs (AMD EPYC).", "RPBE relaxation of the crystal, with a search for lower electronic states, in the DFT code (6 atoms): 146 s on 32 vCPUs (AMD EPYC).", "r²SCAN phonons and phonon-limited resistivity, in the DFT code (6 atoms): 1,375 s on 32 vCPUs (AMD EPYC).", "PBEsol phonons and phonon-limited resistivity, in the DFT code (6 atoms): 592 s on 32 vCPUs (AMD EPYC).", "RPBE phonons and phonon-limited resistivity, in the DFT code (6 atoms): 541 s on 32 vCPUs (Intel Xeon).", "r²SCAN with spin–orbit coupling phonons and phonon-limited resistivity, in the DFT code (6 atoms): 10,682 s on 32 vCPUs (AMD EPYC)."]}